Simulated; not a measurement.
{"formula": "CaLaAgS3", "space_group": "Cmcm", "property": "phonon spectrum", "method": {"name": "harmonic phonons by finite displacements in r²SCAN", "program": "Our DFT code for the forces and phonopy 4.13 for the interpolation, with our own scripts for the force constants and sums", "known_error": "In our tests of r²SCAN, 11 of 136 crystals with a measured structure had an imaginary mode, and in 7 crystals whose lowest mode was at 20i to 73i cm⁻¹, VASP's lay within 9 cm⁻¹ of it."}, "notes": ["The force constants are from frozen waves at 6 distinct wavevectors, on a superlattice that is at least 8 Å across.", "The LO–TO splitting is from Born charges and ε∞ found by perturbation theory in our DFT code with r²SCAN.", "The optical frequencies at Γ are without the shift of the longitudinal modes.", "The zone's boundary is listed only where a wave doubles the cell.", "The dispersion's lines are in the reciprocal axes of the conventional cell, and run from Γ up to the wave that doubles the primitive cell. A point with * is interpolated, which is least sure for the lowest branches, and can make a real mode imaginary. At ζ = 0 the longitudinal modes have their shift for that direction. On a superlattice under 10 Å across, a low mode with * can be off by half or more, as one was in our test of HfVGe.", "A negative frequency is an imaginary one.", "Wavevectors q are in the reciprocal axes of the conventional cell. After ≡ comes the shortest equivalent one.", "The remaining notes are on the crystal's structure and ground state.", "r²SCAN puts Cu's and Ag's filled d levels too high, so such a compound's gap is typically 0.6 to 1.1 eV too narrow, and can close."], "caution": "Some of these results are doubtful; see the notes after them.", "values": {"has_imaginary_modes": true, "most_imaginary_frequency_cm-1": -29, "most_imaginary_at": "q = (1, 0, 0) ≡ (0, 1, 0)", "highest_frequency_cm-1": 302, "optical_frequencies_at_gamma_cm-1": [57, 59, 63, 63, 76, 76, 84, 94, 102, 110, 112, 113, 123, 146, 158, 162, 170, 171, 182, 186, 188, 193, 225, 225, 232, 233, 236, 245, 251, 263, 265, 270, 285], "highest_longitudinal_frequency_at_gamma_cm-1": 302, "frequencies_at_zone_boundary_cm-1": {"q = (1, 0, 0) ≡ (0, 1, 0)": [-29, 39, 42, 63, 67, 67, 73, 73, 80, 81, 94, 101, 105, 108, 110, 132, 151, 166, 169, 171, 173, 177, 179, 181, 184, 208, 214, 235, 236, 242, 259, 262, 275, 278, 292, 294], "q = (0, 0, 1/2)": [25, 25, 35, 35, 58, 58, 74, 74, 79, 79, 104, 104, 111, 111, 118, 118, 165, 165, 166, 166, 186, 186, 187, 187, 223, 223, 233, 233, 244, 244, 253, 253, 261, 261, 280, 280], "q = (1, 0, 1/2) ≡ (0, 1, 1/2)": [45, 45, 51, 51, 64, 64, 70, 70, 72, 72, 102, 102, 109, 109, 120, 120, 161, 161, 168, 168, 170, 170, 179, 179, 198, 198, 232, 232, 235, 235, 260, 260, 281, 281, 288, 288], "q = (1/2, 1/2, 0)": [55, 64, 66, 67, 67, 69, 73, 78, 80, 85, 101, 110, 132, 134, 140, 143, 153, 167, 169, 171, 182, 187, 197, 203, 211, 225, 236, 242, 246, 254, 256, 258, 262, 263, 285, 286], "q = (1/2, 1/2, 1/2)": [63, 63, 65, 65, 70, 70, 78, 78, 80, 80, 105, 105, 133, 133, 142, 142, 161, 161, 170, 170, 184, 184, 200, 200, 217, 217, 238, 238, 251, 251, 259, 259, 262, 262, 285, 285]}, "dispersion_cm-1": {"(ζ, 0, 0)": {"ζ = 0": [0, 0, 0, 57, 59, 63, 63, 76, 77, 84, 94, 102, 110, 113, 113, 123, 146, 158, 162, 170, 182, 186, 188, 193, 220, 225, 225, 232, 236, 245, 251, 263, 265, 270, 285, 302], "ζ = 1/2*": [53, 64, 66, 67, 68, 69, 73, 77, 83, 83, 101, 110, 132, 133, 142, 144, 150, 164, 171, 173, 184, 185, 197, 203, 213, 222, 235, 242, 247, 252, 258, 259, 259, 265, 285, 287], "ζ = 1": [-29, 39, 42, 63, 67, 67, 73, 73, 80, 81, 94, 101, 105, 108, 110, 132, 151, 166, 169, 171, 173, 177, 179, 181, 184, 208, 214, 235, 236, 242, 259, 262, 275, 278, 292, 294]}, "(0, ζ, 0)": {"ζ = 0": [0, 0, 0, 57, 59, 63, 63, 77, 77, 86, 94, 102, 110, 112, 113, 125, 146, 158, 162, 171, 182, 186, 188, 188, 193, 225, 232, 233, 236, 245, 251, 263, 265, 270, 285, 301], "ζ = 1/2*": [4, 28, 42, 49, 61, 63, 65, 75, 81, 85, 89, 105, 108, 111, 113, 123, 149, 164, 166, 171, 178, 180, 183, 184, 189, 216, 222, 233, 235, 246, 256, 263, 270, 274, 288, 299], "ζ = 1": [-29, 39, 42, 63, 67, 67, 73, 73, 80, 81, 94, 101, 105, 108, 110, 132, 151, 166, 169, 171, 173, 177, 179, 181, 184, 208, 214, 235, 236, 242, 259, 262, 275, 278, 292, 294]}, "(0, 0, ζ)": {"ζ = 0": [0, 0, 0, 57, 59, 63, 63, 77, 77, 84, 98, 102, 110, 112, 121, 123, 158, 162, 170, 171, 182, 186, 188, 189, 225, 225, 232, 233, 236, 244, 251, 258, 263, 265, 270, 285], "ζ = 1/4*": [9, 18, 30, 46, 49, 69, 72, 72, 76, 84, 100, 104, 110, 111, 120, 120, 160, 163, 169, 169, 183, 186, 187, 188, 224, 224, 232, 233, 239, 246, 250, 259, 260, 262, 275, 284], "ζ = 1/2": [25, 25, 35, 35, 58, 58, 74, 74, 79, 79, 104, 104, 111, 111, 118, 118, 165, 165, 166, 166, 186, 186, 187, 187, 223, 223, 233, 233, 244, 244, 253, 253, 261, 261, 280, 280]}}, "density_of_states": {"bin_width_cm-1": 20, "percent_of_modes": [0, 1, 5, 16, 5, 8, 5, 7, 8, 10, 5, 6, 10, 7, 4, 0], "percent_imaginary": 0.1}, "mean_frequency_cm-1": null, "zero_point_energy_meV_per_atom": null, "vibrational_entropy_J_per_K_mol_atoms": null, "isochoric_heat_capacity_J_per_K_mol_atoms": null}, "structure": {"cell": {"a": 4.048, "b": 12.993, "c": 10.908}, "sites": [["Ag", "4c", 0, 0.4826, 0.25], ["Ca", "4c", 0, 0.758, 0.25], ["La", "4a", 0, 0, 0], ["S", "4c", 0, 0.1014, 0.25], ["S", "8f", 0, 0.3555, 0.0776]], "relaxed_in": "r²SCAN", "starting_structure": "a calculated one from the Alexandria database"}, "ground_state": {"method": "r²SCAN", "program": "our DFT code", "energy_above_hull_meV_per_atom": 113, "magnetic_order": "none"}, "notes_on_the_results": {"notes": ["There are imaginary modes at 1 of the 6 wavevectors that were calculated. The lowest calculated mode is 29i cm⁻¹ at the zone-boundary point q = (1, 0, 0) ≡ (0, 1, 0). It has 36% of its kinetic energy on La, 32% on Ca, 21% on S and 11% on Ag. Ca moves furthest. So the crystal would distort at 0 K, unless zero-point motion prevents it. Heat can make such a structure stable, which harmonic phonons can't show.", "The sums over the modes don't count as values, since they need every mode to be real. With every imaginary mode taken as a real one of the same size, the sums over the zone give a mean frequency of 161 cm⁻¹, a zero-point energy of 29.9 meV per atom, and at 298 K an entropy of 35.6 and a heat capacity of 23.5 J/(K·mol of atoms)."]}, "run_times": {"this_property": ["Our DFT code, r²SCAN single point (12 atoms, 96 k-points): 22 s on 4 vCPUs (Intel Xeon).", "Our DFT code, r²SCAN single point, 56 runs: from 7 s (12 atoms, 96 k-points) to 54 s (24 atoms, 48 k-points) on 16 vCPUs, summing to 20 min.", "Our DFT code, r²SCAN DFPT permittivity and Born charges with their ground state (12 atoms, 81 k-points, further k-points of its own for the field's response): 25 s on 16 vCPUs (AMD EPYC).", "phonopy, phonon spectrum and thermal properties from given force constants (12 atoms): 8 s on 4 vCPUs (AMD EPYC).", "phonopy, phonon density of states from given force constants (12 atoms): 6 s on 4 vCPUs (AMD EPYC).", "phonopy, phonon dispersion from given force constants (12 atoms): 3 s on 4 vCPUs (AMD EPYC).", "Together these used 5.4 vCPU-hours."]}}